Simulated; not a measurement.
{"title": "the dangling bond of (*Ge)₂(*GeH)Ge• taking Cl from HCl, on Ge(100)-(2×1), with one H on each dimer atom", "sort": "a dangling bond's halogenation", "process": "chemical etching, by neutral molecules or atoms in a vacuum, with no ions, light or solvent", "equation": "(*Ge)₂(*GeH)Ge• + HCl(g) → (*Ge)₂(*GeH)GeCl + H(g)", "notation": "A star marks an atom that is bound to the rest of the solid, a dot a dangling bond, and (g) one molecule or atom in the gas.", "surface": "Ge(100)-(2×1), with one H on each dimer atom. On the reacting Ge atom, H was taken off, which leaves a dangling bond.", "molecules": ["HCl, hydrogen chloride"], "series": [{"series": "A dangling bond takes a halogen from a molecule (the surface: Ge(100)-(2×1), with one H on each dimer atom; the site: 1; the atom's end groups: none; the atom's bonds to the solid: 3)", "what_changes": "the etchant", "here": "HCl"}, {"series": "A dangling bond takes a halogen from a molecule (the etchant: HCl; the atom's end groups: none; the atom's bonds to the solid: 3)", "what_changes": "the surface and its site", "here": "Ge(100)-(2×1), with one H on each dimer atom; site 1; (*Ge)₂(*GeH)Ge"}], "method": {"slab": "The slab was cut from the bulk crystal, with 7 atomic layers and an H-capped back. The lowest 2 layers and their H are held. For this record DFT relaxed all but the 32 held atoms of the slab's 79 (Ge₅₆H₂₃), in a periodic cell of 11.31 by 11.31 Å at 90° (1.28 nm²) that is 27.5 Å high. The cell's sides and the held atoms' places were set beforehand, with our DFT code, another plane-wave PAW code.", "dft": "Plane-wave PAW DFT in VASP 6.6.1, with a cutoff of 500 eV, a 2×2 mesh of k-points shifted from Γ by 0.5 and 0.5 of a step, Gaussian smearing of 0.01 eV and a dipole correction. Each gas is one molecule in a box, at the same cutoff. The PAW datasets are VASP's Cl_h, Ge_GW, Ge_d and H_GW, whose projectors are applied in real space on slabs. Of an element's two, the one with the d shell as valence is for its atoms in the bonds that the search named, those that leave, those bound to N, O or F before the step, and a gas's. Structures were converged on r²SCAN+rVV10's own forces, to 0.045 eV/Å unless a doubt says otherwise, by our optimiser, in which a learned potential only chooses the next point. Each energy is then a single point from a fresh start, with its total moment held at a whole number. Where a closed shell on a slab had orbitals that polarise easily, or a narrow gap, a start with opposed moments was tried too, and a triplet if that won, if the gap was narrow or, in r²SCAN+rVV10, if one atom had filled and empty levels close together. A molecule with a small gap was tried at other total moments. Other methods began from r²SCAN+rVV10's moments, and on a slab kept an open shell's total. The lowest state is given, and that search can miss a lower one. The values in HSE06-D3(BJ), rev-vdW-DF2 and RPBE are such single points on r²SCAN+rVV10's structures, and not those methods' own minima or saddles. RPBE has no dispersion term, so can put a state that dispersion binds, as it does a large adsorbed molecule, far too high. Short launches in RPBE start each run, seed its spins, and print the charges of r²SCAN+rVV10's orbitals, which they then hold still. Their energies and forces, of which VASP can warn, aren't used. HSE06's exact exchange is on VASP's coarser grid (PRECFOCK = Fast), which by an estimate puts about 1% of such cases off by 0.02 to 0.05 eV, or over 10% of a small value.", "search": "Paths were searched with the potential PET-MAD (PET-MAD-S 1.6, learned from r²SCAN without spin), with D3(BJ) added. From 1 choice of reacting atoms it relaxed 80 poses with the bonds half made, tried to climb from 16 of them to saddles, and drove the bonds from 10 other starts, and found 3 paths, repeats included. One of the lowest paths was then tried in DFT. Each saddle has a negative curvature in DFT, and was followed down on both sides. A lower path, or another reaction altogether, may exist. Any barrier between the gas and the path's start wasn't searched for in DFT. Beside those counts, a second search from 40 new starts, with another learned potential, offered DFT one further path. The path that is given came from it. The lowest product was also sought by a second search, from new starts.", "clusters": "A value “on a cluster” is the slab's in HSE06-D3(BJ), plus the named method's less HSE06-D3(BJ)'s on H10ClGe4, which is cut from each structure around the reacting atoms, with H on its 8 cut bonds. A gas is its own cluster. Those runs are PySCF's, all-electron and scalar-relativistic (X2C), with density fitting and no counterpoise correction. The functionals are in x2c-TZVPPall with added diffuse functions, and the VV10 and rVV10 terms are evaluated on densities that were converged without them. CCSD(T) is on restricted Hartree–Fock orbitals in x2c-TZVPPall, with a frozen core, and without the empty natural orbitals that MP2 and HSE06 hardly fill. MP2 adds those orbitals and the step to x2c-QZVPPall with diffuse functions, without extrapolating. Whatever the cluster leaves out, such as most of a molecule's binding by dispersion, stays the hybrid's. As a test of the cut, the change from r²SCAN+rVV10 to HSE06-D3(BJ) in the barrier differs by 0.03 eV between cluster and slab, or 3% of that value. In six steps of deposition, ωB97M-V's values on a cluster lay a mean 0.07 eV (6%) from its values on the whole slab in our DFT code, mostly binding more, and 0.19 eV (25%) for one adsorption.", "zero_point_terms": "They are harmonic, from the vibrations of 7 atoms at and around the reacting bonds, with all the others held. DFT's are from central differences of 0.03 Å, which soften the turning of an X–H, so that a free H₂'s or HF's reads up to about 200i cm⁻¹. "}, "known_errors": ["For five abstractions of H from silanes and germane by H or Br atoms in the gas, whose measured activation energies are 0.03 to 0.22 eV, r²SCAN+rVV10 and HSE06-D3(BJ) gave no barrier, and CCSD(T) on r²SCAN+rVV10's paths was 67% too low, so all missed our mark. These checks, and any counts of repeated searches, are from calculations in our DFT code, another code. The quickest 26 of 28 steps that were searched afresh in both codes had the same sort of outcome, though in one a search found only a part of the path. Their r²SCAN+rVV10 barriers and other energies differed by a mean 0.018 eV (under 2%), and by at most 0.05 eV but for two reaction energies (0.13 and 0.28 eV), whose searches probably found different products. The other 2 weren't compared.", "In a random 44 steps with a whole barrier, a harder search from another seed moved that by a mean 0.04 eV (3%), and lowered no highest saddle by over 0.05 eV, but in two it found only a barrier 0.3 or 0.5 eV (5 or 48%) higher. Of eight with a partial or stray path, it lowered one by 1.05 eV (75% of those barriers' mean). Of 11 with no barrier, it gave a saddle in one. ", "Energies are electronic ones, extrapolated to no smearing, with no zero-point, thermal or entropy terms and no spin–orbit coupling. They hold for this slab and coverage, and the slab's size wasn't varied for this case."], "doubts": ["Semilocal DFT spreads an unpaired electron too widely, which usually lowers a radical's barriers, and can remove them."], "reacting_bonds": {"mechanism_searched": "The reacting Ge atom takes Cl from the molecule, whose rest leaves as a radical. Its taking H instead wasn't searched, and may be easier.", "site_and_mechanism": "directly", "bonds_to_form": ["Ge49–Cl80"], "bonds_to_break": ["Cl80–H81"]}, "outcome": "One saddle was found on the path.", "values": [{"quantity": "barrier", "definition": "The energy of the saddle less that of the adsorbed complex. The path itself starts 0.03 eV above the latter, and no barrier between those two was calculated.", "eV": {"r²SCAN+rVV10": 1.04, "CCSD(T) on a cluster": 1.28, "HSE06-D3(BJ)": 1.15, "rev-vdW-DF2": 1.12, "RPBE": 1.06, "ωB97M-V on a cluster": 1.3}, "agreement": "The slab's 3 methods with dispersion span 0.11 eV, or 11% of r²SCAN+rVV10's value.", "zero_point_term_to_add_eV": {"r²SCAN+rVV10": -0.15}}, {"quantity": "saddle's energy from the gas", "definition": "The energy of the saddle less that of the reactants apart. It's negative where the saddle lies below the gas's level.", "eV": {"r²SCAN+rVV10": 0.8, "CCSD(T) on a cluster": 1.08, "HSE06-D3(BJ)": 0.87, "rev-vdW-DF2": 0.88, "RPBE": 1.17, "ωB97M-V on a cluster": 1.09}, "agreement": "The slab's 3 methods with dispersion agree on the sign, and span 0.08 eV, or 10% of r²SCAN+rVV10's value. RPBE, without dispersion, has the same sign as r²SCAN+rVV10.", "zero_point_term_to_add_eV": {"r²SCAN+rVV10": -0.13}}, {"quantity": "reverse barrier", "definition": "The energy of the saddle less that of the path's end.", "eV": {"r²SCAN+rVV10": 0.04, "CCSD(T) on a cluster": 0.23, "HSE06-D3(BJ)": 0.13, "rev-vdW-DF2": -0.02, "RPBE": 0.04, "ωB97M-V on a cluster": 0.22}, "agreement": "The slab's 3 methods with dispersion lie on both sides of zero, and span 0.15 eV.", "zero_point_term_to_add_eV": {"r²SCAN+rVV10": 0.0}}, {"quantity": "largest rise", "definition": "Each method's own largest rise from one state to a later one, between the reactants and the products, among the states that it calculated. In r²SCAN+rVV10 it's from the adsorbed complex to the saddle.", "eV": {"r²SCAN+rVV10": 1.04, "CCSD(T) on a cluster": 1.28, "HSE06-D3(BJ)": 1.15, "rev-vdW-DF2": 1.17, "RPBE": 1.17, "ωB97M-V on a cluster": 1.3}, "agreement": "The slab's 3 methods with dispersion span 0.13 eV, or 12% of r²SCAN+rVV10's value.", "zero_point_term_to_add_eV": {"r²SCAN+rVV10": -0.15}}, {"quantity": "adsorption energy", "definition": "The energy of the adsorbed complex less that of the reactants apart. It's negative where the gas binds, before it reacts. Only places near the reacting sites were searched.", "eV": {"r²SCAN+rVV10": -0.23, "CCSD(T) on a cluster": -0.21, "HSE06-D3(BJ)": -0.27, "rev-vdW-DF2": -0.24, "RPBE": 0.11, "ωB97M-V on a cluster": -0.21}, "agreement": "The slab's 3 methods with dispersion agree on the sign, and span 0.04 eV, or 17% of r²SCAN+rVV10's value. RPBE, without dispersion, has the opposite sign to r²SCAN+rVV10.", "zero_point_term_to_add_eV": {"r²SCAN+rVV10": 0.02}}, {"quantity": "reaction energy", "definition": "The energy of the products apart less that of the reactants apart. It's negative where the step releases energy. The surface after was relaxed from this path's end, and may not be in its lowest form.", "eV": {"r²SCAN+rVV10": 0.79, "CCSD(T) on a cluster": 0.81, "HSE06-D3(BJ)": 0.72, "rev-vdW-DF2": 0.94, "RPBE": 1.07, "ωB97M-V on a cluster": 0.79}, "agreement": "The slab's 3 methods with dispersion agree on the sign, and span 0.22 eV, or 28% of r²SCAN+rVV10's value. RPBE, without dispersion, has the same sign as r²SCAN+rVV10.", "zero_point_term_to_add_eV": {"r²SCAN+rVV10": -0.15}}, {"quantity": "reaction energy before anything leaves", "definition": "The energy of the path's end less that of the reactants apart.", "eV": {"r²SCAN+rVV10": 0.76, "CCSD(T) on a cluster": 0.84, "HSE06-D3(BJ)": 0.74, "rev-vdW-DF2": 0.9, "RPBE": 1.13, "ωB97M-V on a cluster": 0.87}, "agreement": "The slab's 3 methods with dispersion agree on the sign, and span 0.16 eV, or 21% of r²SCAN+rVV10's value. RPBE, without dispersion, has the same sign as r²SCAN+rVV10.", "zero_point_term_to_add_eV": {"r²SCAN+rVV10": -0.14}}, {"quantity": "desorption energy of what leaves", "definition": "The energy of the products apart less that of the path's end. It includes the surface's relaxation afterwards, and no barrier to it was searched for.", "eV": {"r²SCAN+rVV10": 0.02, "CCSD(T) on a cluster": -0.04, "HSE06-D3(BJ)": -0.02, "rev-vdW-DF2": 0.03, "RPBE": -0.06, "ωB97M-V on a cluster": -0.08}, "agreement": "The slab's 3 methods with dispersion lie on both sides of zero, and span 0.05 eV.", "zero_point_term_to_add_eV": {"r²SCAN+rVV10": -0.01}}], "rate_constants": {"about": "log₁₀ of rates in s⁻¹ over one saddle at one site, by harmonic transition-state theory. Each takes its method's energies, and r²SCAN+rVV10's quantum vibrations of the atoms that the zero-point terms cover, with those under 50 cm⁻¹ raised to that. The spread is that of the methods with dispersion. It isn't the whole error, since tunnelling, other paths, anharmonic motion and the other atoms' entropy are left out. None is given where a barrier is too low for the theory, or from a molecule that the method binds by under 3kT. They haven't been checked against measurements, and aren't rates of growth or etching.", "tables": [{"of": "From the gas over the saddle. It's for a free site and an ideal gas at 1 Torr, and holds while adsorbed molecules mostly desorb again. None is given where they would mostly fill the site.", "rates": [{"celsius": 25, "log10_per_second": {"r²SCAN+rVV10": -7.7, "CCSD(T) on a cluster": -12.3, "HSE06-D3(BJ)": -8.9, "rev-vdW-DF2": -9.0, "RPBE": -13.9, "ωB97M-V on a cluster": -12.5}, "spread_in_decades": 4.8}, {"celsius": 250, "log10_per_second": {"r²SCAN+rVV10": -2.5, "CCSD(T) on a cluster": -5.2, "HSE06-D3(BJ)": -3.2, "rev-vdW-DF2": -3.3, "RPBE": -6.1, "ωB97M-V on a cluster": -5.3}, "spread_in_decades": 2.8}, {"celsius": 600, "log10_per_second": {"r²SCAN+rVV10": 0.4, "CCSD(T) on a cluster": -1.1, "HSE06-D3(BJ)": 0.0, "rev-vdW-DF2": 0.0, "RPBE": -1.7, "ωB97M-V on a cluster": -1.2}, "spread_in_decades": 1.6}]}, {"of": "From the adsorbed complex over the saddle. The molecule can desorb instead, so this doesn't rank gases by how readily they react.", "rates": [{"celsius": 25, "log10_per_second": {"r²SCAN+rVV10": -2.3, "CCSD(T) on a cluster": -6.4, "HSE06-D3(BJ)": -4.2, "rev-vdW-DF2": -3.7, "RPBE": null, "ωB97M-V on a cluster": -6.7}, "spread_in_decades": 4.4}, {"celsius": 250, "log10_per_second": {"r²SCAN+rVV10": 4.3, "CCSD(T) on a cluster": 2.0, "HSE06-D3(BJ)": 3.3, "rev-vdW-DF2": 3.6, "RPBE": null, "ωB97M-V on a cluster": 1.9}, "spread_in_decades": 2.4}, {"celsius": 600, "log10_per_second": {"r²SCAN+rVV10": null, "CCSD(T) on a cluster": null, "HSE06-D3(BJ)": 7.3, "rev-vdW-DF2": null, "RPBE": null, "ωB97M-V on a cluster": null}}]}]}, "notes": ["A separate search over sites and conformers found no product of this equation alone that lies more than 0.05 eV below this path's."], "states": {"about": "All of these are r²SCAN+rVV10's, unless a key names another method. An atom's number is its place in the cell, and a bonded neighbour is any atom within about 1.3 times the sum of the covalent radii, which at a saddle can be a mere contact. Energies count from the surface before the step, with any arriving gas far away. An imaginary wavenumber is from DFT's curvature along a direction that the optimiser's model gave, so its size is roughly a lower limit. Stiff vibrations are the harmonic ones above 1300 cm⁻¹, of the atoms around the reacting bonds alone. An atom's moment is that within its Voronoi cell. A slab's gap and edges are those of the whole thin slab at its k-points, surface states and underside included, so they aren't the material's own. Those points omit Γ, so they can overstate even the slab's gap, and serve only to compare states. Where a molecule has no bound empty level, its LUMO is a state of its box. The dipole is the whole cell's, and is positive where its positive end is on top. Bader's charges are left out where their basins were doubtful, and on a slab with covalent bonds between like atoms, where their signs can mislead. Hirshfeld's are on another scale, and are usually several times smaller. ", "in_order": [{"state": "the surface before the step", "is": "a minimum", "stiff_vibrations_per_cm": [2075], "bonded_neighbours_Å": {"Ge49": "Ge41 2.46, Ge42 2.46, Ge52 2.52"}, "hirshfeld_charges_e": {"Ge49": 0.01}, "moments_muB": {"cell": 1.0, "Ge49": 0.58}, "gap_eV": {"r²SCAN+rVV10": 0.75, "HSE06-D3(BJ)": 1.09}, "band_edges_from_the_vacuum_eV": {"r²SCAN+rVV10": {"highest_filled": -4.93, "lowest_empty": -4.18}, "HSE06-D3(BJ)": {"highest_filled": -5.11, "lowest_empty": -4.02}}, "dipole_e_Å": -0.04}, {"state": "the arriving gas", "is": "a molecule of HCl", "lengths_Å": {"Cl80–H81": 1.28}, "stiff_vibrations_per_cm": [2979], "bonded_neighbours_Å": {"Cl80": "H81 1.28", "H81": "Cl80 1.28"}, "hirshfeld_charges_e": {"Cl80": -0.11, "H81": 0.11}, "homo_lumo_gap_eV": {"r²SCAN+rVV10": 7.79, "HSE06-D3(BJ)": 8.3}}, {"state": "the adsorbed complex", "is": "a minimum off the path, the lowest that was found with the gas whole, which may lie at another site", "energy_eV": -0.23, "lengths_Å": {"Cl80–H81": 1.31, "H81–Ge49": 2.47, "Cl80–Ge49": 3.74}, "stiff_vibrations_per_cm": [2083, 2516], "bonded_neighbours_Å": {"Ge49": "Ge42 2.45, Ge41 2.46, Ge52 2.51", "Cl80": "H81 1.31", "H81": "Cl80 1.31"}, "hirshfeld_charges_e": {"Ge49": 0.02, "Cl80": -0.07, "H81": 0.06}, "moments_muB": {"cell": 1.0, "Ge49": 0.46, "H81": 0.11}, "gap_eV": {"r²SCAN+rVV10": 0.57, "HSE06-D3(BJ)": 0.9}, "dipole_e_Å": -0.16}, {"state": "the path's start", "is": "a minimum", "energy_eV": -0.2, "lengths_Å": {"Ge49–Cl80": 3.93, "Cl80–H81": 1.29}}, {"state": "the saddle", "is": "a saddle", "energy_eV": 0.8, "lengths_Å": {"Ge49–Cl80": 2.27, "Cl80–H81": 1.89}, "angles_deg": {"H81–Cl80–Ge49": 176}, "imaginary_wavenumber_per_cm": 455, "stiff_vibrations_per_cm": [2087], "bonded_neighbours_Å": {"Ge49": "Cl80 2.27, Ge41 2.45, Ge42 2.45, Ge52 2.51", "Cl80": "Ge49 2.27", "H81": "none"}, "hirshfeld_charges_e": {"Ge49": 0.09, "Cl80": -0.14, "H81": -0.02}, "moments_muB": {"cell": 1.0, "H81": 0.75, "Ge49": 0.13}, "gap_eV": {"r²SCAN+rVV10": 1.38, "HSE06-D3(BJ)": 1.75}, "dipole_e_Å": -0.28}, {"state": "the path's end", "is": "a minimum", "energy_eV": 0.76, "lengths_Å": {"Ge49–Cl80": 2.2, "Cl80–H81": 2.5}, "stiff_vibrations_per_cm": [2090], "bonded_neighbours_Å": {"Ge49": "Cl80 2.20, Ge41 2.45, Ge42 2.45, Ge52 2.51", "Cl80": "Ge49 2.20", "H81": "none"}, "hirshfeld_charges_e": {"Ge49": 0.1, "Cl80": -0.16, "H81": -0.01}, "moments_muB": {"cell": 1.0, "H81": 0.95}, "gap_eV": {"r²SCAN+rVV10": 1.39, "HSE06-D3(BJ)": 1.75}, "dipole_e_Å": -0.27}, {"state": "the surface after the step", "is": "a minimum", "lengths_Å": {"Ge49–Cl80": 2.19}, "stiff_vibrations_per_cm": [2090], "bonded_neighbours_Å": {"Ge49": "Cl80 2.19, Ge41 2.45, Ge42 2.45, Ge52 2.51", "Cl80": "Ge49 2.19"}, "hirshfeld_charges_e": {"Ge49": 0.1, "Cl80": -0.17}, "gap_eV": {"r²SCAN+rVV10": 1.39, "HSE06-D3(BJ)": 1.75}, "band_edges_from_the_vacuum_eV": {"r²SCAN+rVV10": {"highest_filled": -5.22, "lowest_empty": -3.83}, "HSE06-D3(BJ)": {"highest_filled": -5.42, "lowest_empty": -3.67}}, "dipole_e_Å": -0.24}, {"state": "the leaving gas", "is": "an atom of H", "bonded_neighbours_Å": {"H81": "none"}, "hirshfeld_charges_e": {"H81": 0.0}, "moments_muB": {"molecule": 1.0, "H81": 1.0}}]}, "structures": {"about": "Positions in Å of the reacting groups and the atoms that hold them, with the vacuum along +z. The minima and saddles are r²SCAN+rVV10's. The slab is periodic in its plane, so two bonded atoms may be printed a cell apart.", "the path's start": "Ge41 4.33 4.18 14.02; Ge42 7.15 7.00 14.05; Ge49 6.19 5.13 15.32; Ge52 7.97 3.35 15.29; Cl80 5.67 8.41 17.42; H81 5.62 9.67 17.14", "the saddle": "Ge41 4.30 4.15 14.01; Ge42 7.16 7.02 14.01; Ge49 6.19 5.12 15.23; Ge52 7.97 3.34 15.29; Cl80 5.58 5.71 17.33; H81 5.00 6.29 19.04", "the path's end": "Ge41 4.29 4.15 14.01; Ge42 7.16 7.03 14.02; Ge49 6.20 5.11 15.20; Ge52 7.98 3.34 15.28; Cl80 5.66 5.64 17.27; H81 4.79 6.63 19.39"}, "run_times": ["search for the step's paths with the learned potential PET-MAD and D3(BJ) (81 atoms): 2,159 s on 16 vCPUs (AMD EPYC).", "starts for a second search with the learned potential PET-MAD and D3(BJ) (81 atoms): 269 s on 8 vCPUs (AMD EPYC).", "searches for saddles and their ends with a learned potential, and not DFT (81 atoms): 56 s on one shared H100.", "single points on a second search's paths with the learned potential PET-MAD and D3(BJ) (81 atoms): 26 s on 4 vCPUs (Intel Xeon).", "search for the lowest product with the learned potential PET-MAD and D3(BJ) (81 atoms): 102 s on 16 vCPUs (AMD EPYC).", "first guesses at the step's saddles with the learned potential PET-MAD and D3(BJ) (81 atoms): 245 s on 16 vCPUs (AMD EPYC).", "relaxations with a learned potential, and not DFT (80 atoms): 10 s on one shared H100.", "checks of the proposed structures with the learned potential PET-MAD and D3(BJ) (81 atoms): 19 s on 8 vCPUs (Intel Xeon).", "single points of a molecule or a capped cluster in HSE06-D3(BJ), ωB97M-V, r²SCAN+rVV10, in a triple-zeta basis, in PySCF, 7 runs (1 to 15 atoms): 6 to 290 s each on 8 vCPUs (AMD EPYC, Intel Xeon).", "CCSD(T) of a molecule or a capped cluster in a triple-zeta basis, with MP2 in a quadruple-zeta one, in PySCF, 2 runs (13 to 14 atoms): 498 to 1,801 s each on 16 vCPUs (AMD EPYC, Intel Xeon).", "CCSD(T) of a molecule or a capped cluster in a triple-zeta basis, with MP2 in a quadruple-zeta one, in PySCF, 2 runs (1 to 2 atoms): 4 to 8 s each on 8 vCPUs (AMD EPYC).", "CCSD(T) of a molecule or a capped cluster in a triple-zeta basis, with MP2 in a quadruple-zeta one, in PySCF, in which at least one calculation stopped for want of memory, 3 runs (15 atoms): 141 to 150 s each on 16 vCPUs (AMD EPYC).", "CCSD(T) of a molecule or a capped cluster in a triple-zeta basis, with MP2 in a quadruple-zeta one, in PySCF, 3 runs (15 atoms): 2,204 to 2,621 s each on 32 vCPUs (AMD EPYC, Intel Xeon)."]}